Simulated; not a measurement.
{"material": "amorphous SiO₂/largely crystalline HfO₂ with an oxide layer of 50% Na and 50% Zr", "family": "dipole layers between amorphous silica and largely crystalline hafnia", "design": {"dopant": "Zr", "codopant": "Na", "share": 50}, "added_cations_1e14_per_cm2": {"Na": 3.63, "Zr": 3.63}, "method": "Learned potentials made this structure. NEP89 quenched the two films, and PET-MAD relaxed them, and then, with every mass set to 25 u, melted the middle of the stack at 5000 K, held it at 3200 K for 4.5 ps, cooled it to 1400 K in 9 ps and then to 100 K, and relaxed it. r²SCAN at 500 eV (PAW, Γ point, dipole correction) then relaxed it for up to 12 steps, towards 0.12 eV/Å. Atoms tagged 0 stayed where the potentials put them, and those tagged 2 moved as one body. The undoped stacks' and crystalline oxides' values were calculated beforehand in the DFT code, with the same PAW files. A threshold shift is the vacuum step of a blank, which is the same stack with a layer of HfO₂, less this stack's.", "check_against_measurements": "This method missed its check: for six elements, differences between mean shifts were 0.32 V off, where 0.25 was allowed and predicting no change gives 0.44. That supports a large change's direction, and not its size. The other quantities are unchecked. No measured shift was compared for Na. No measured shift was compared for Zr.", "limits": "There is no silicon channel, gate metal or fixed charge, and the layer was put at the interface by hand. The potentials have no explicit long-range electrostatics. PET-MAD's energies favour large dipoles more than r²SCAN's do, so it probably exaggerates differences between layers. The slab's free faces can set its gap. The melt's height is fixed by an assumed volume for each oxide, which the added thickness mostly repeats.", "note": "This is one small glass. Its step scatters from glass to glass by 0.6 to 1.2 V, depending on the layer, so only the mean of many is a prediction. A state's shares are as the DFT code divides it among the atoms, and another division would give other shares.", "zero_of_the_shifts": "The blank only adds HfO₂ to HfO₂, which should shift nothing, yet its vacuum step lies 0.26 ± 0.05 V from that of the stack with no layer, for an unknown cause. So the zero of these shifts is unsure by about that much, and those from the blank were mostly more negative than the measured ones.", "threshold_shift_of_all_cells_V": {"mean": -0.966, "standard_error": 0.083, "cells": 127, "mean_from_the_stack_with_no_layer": -0.701}, "r2SCAN": {"vacuum_step_hafnia_less_silica_eV": -1.716, "slab_gap_eV": 4.332, "highest_filled_state_shares": {"O": 0.94, "Si": 0.05, "Hf": 0.0, "Na": 0.02, "Zr": 0.0}, "lowest_empty_state_shares": {"O": 0.41, "Si": 0.0, "Hf": 0.58, "Na": 0.0, "Zr": 0.01}, "threshold_shift_V": 0.124, "largest_force_left_eV_per_angstrom": 0.753, "dopants": {"Na": {"effective_coordination_number": 4.87, "oxygen_bond_angstrom": 2.361, "share_of_its_oxygens_on_Si": 0.79, "share_of_its_oxygens_on_Hf": 0.42}, "Zr": {"effective_coordination_number": 4.67, "oxygen_bond_angstrom": 2.026, "share_of_its_oxygens_on_Si": 0.5, "share_of_its_oxygens_on_Hf": 0.39}}, "Si_O_Si_bridges": 40, "oxygens_on_one_Si": 16, "O_O_bonds": 0}, "structure_from_the_learned_potentials": {"cell_angstrom": [10.5, 10.5, 29.0], "elements": "O O O Si O Si O Si O O O Si Si O Si O Si O O Si O O O Si Si O O O Si Si O Si O Si O Si O Si O Si O O Si O Si O O O O Si O O O O O O O O O O Si O Si O Si O O O O O Si O O O O O Hf O Hf Hf Hf Hf O O O O Hf O O Hf O O Hf O O Hf O O Hf O O O Hf O O O O Hf O Hf Hf O O O Hf O Hf O Hf O Hf O O Hf O O O O O O O O O O Hf Hf O Hf O Hf O O Hf O Na Na O Na O O O Zr Zr Na O O Zr Zr O O O O", "tags": "000101100101110000010110110111000110101010011011010010101100001101010001111121112211212122222212221121112121221222111212111222212112112122122112111111111111111111", "positions_angstrom": [[5.747, 2.725, 7.767], [1.735, 3.892, 5.798], [0.318, 4.396, 7.945], [6.339, 3.018, 9.22], [6.294, 5.914, 7.627], [5.023, 3.619, 11.804], [1.86, 3.919, 10.028], [0.259, 4.372, 6.317], [9.318, 0.576, 5.536], [5.679, 6.266, 15.037], [5.131, 6.697, 5.531], [9.873, 9.57, 13.992], [0.694, 4.881, 9.437], [3.433, 3.722, 12.095], [8.843, 1.992, 6.197], [10.344, 5.91, 5.914], [7.461, 5.685, 8.729], [9.013, 8.357, 6.176], [1.593, 8.544, 7.9], [5.611, 6.262, 13.392], [6.5, 4.325, 5.576], [5.528, 9.027, 10.051], [8.957, 0.4, 19.536], [5.953, 2.95, 6.178], [1.598, 8.008, 9.432], [6.772, 7.234, 12.875], [3.918, 0.04, 8.763], [9.938, 4.677, 10.462], [9.873, 4.169, 12.01], [4.257, 8.94, 9.106], [9.634, 3.344, 5.707], [9.035, 6.769, 6.378], [1.346, 0.962, 8.569], [2.102, 3.011, 11.384], [2.246, 1.474, 11.338], [6.416, 5.857, 5.997], [0.765, 8.969, 10.409], [2.049, 9.017, 6.418], [6.952, 1.68, 9.864], [10.226, 0.905, 8.6], [9.713, 7.953, 14.084], [4.352, 7.884, 7.87], [3.193, 3.701, 6.526], [1.172, 6.446, 9.487], [10.037, 6.348, 14.296], [0.735, 9.336, 5.56], [3.087, 8.267, 10.023], [7.119, 6.525, 10.049], [9.304, 1.963, 7.766], [9.948, 9.733, 10.878], [8.743, 6.346, 7.951], [9.842, 10.011, 7.873], [0.885, 3.595, 12.414], [4.4, 3.028, 5.613], [8.749, 8.77, 10.499], [3.531, 5.275, 7.007], [5.224, 3.701, 10.195], [5.668, 4.829, 12.672], [7.236, 1.981, 5.862], [2.794, 10.474, 6.525], [9.833, 9.723, 6.273], [7.792, 6.409, 5.423], [2.316, 10.38, 14.819], [3.211, 9.586, 13.734], [3.943, 6.858, 6.633], [9.752, 0.72, 10.165], [7.516, 4.09, 9.046], [9.078, 5.799, 15.466], [2.828, 7.73, 5.82], [3.059, 2.506, 7.648], [2.815, 0.906, 7.878], [9.958, 10.093, 12.46], [5.813, 8.988, 15.386], [5.708, 3.635, 16.633], [1.928, 5.462, 19.873], [6.056, 8.374, 19.978], [0.444, 5.56, 23.147], [3.552, 7.047, 16.536], [6.284, 2.376, 18.171], [4.112, 2.558, 15.719], [2.195, 8.225, 22.042], [7.443, 5.561, 23.147], [5.582, 1.516, 14.896], [0.724, 10.133, 14.69], [7.445, 6.813, 21.563], [7.047, 0.589, 17.344], [9.193, 8.224, 22.045], [5.656, 0.685, 19.438], [7.442, 4.089, 21.759], [5.69, 2.974, 22.049], [0.443, 9.34, 21.759], [9.192, 4.413, 23.574], [7.445, 0.309, 23.153], [7.441, 1.563, 21.571], [1.784, 8.214, 19.825], [0.444, 0.308, 23.153], [5.698, 9.662, 23.574], [2.193, 4.411, 23.576], [0.16, 10.016, 19.638], [4.194, 1.783, 17.557], [7.446, 9.342, 21.756], [5.258, 6.004, 18.947], [7.177, 6.864, 19.157], [8.085, 3.154, 17.969], [5.688, 1.605, 23.525], [2.246, 0.037, 19.102], [2.192, 6.853, 23.514], [0.424, 6.623, 19.512], [5.693, 6.856, 23.517], [3.942, 5.561, 23.145], [5.151, 5.545, 16.893], [3.94, 4.088, 21.757], [9.191, 9.66, 23.577], [9.195, 1.603, 23.525], [4.125, 8.151, 14.914], [9.471, 8.273, 19.967], [6.813, 0.136, 15.449], [2.191, 1.601, 23.528], [2.11, 8.666, 17.815], [5.691, 4.415, 23.571], [3.67, 1.33, 19.469], [9.125, 5.751, 19.021], [7.136, 5.849, 17.339], [2.191, 2.971, 22.052], [0.443, 6.812, 21.562], [3.944, 6.814, 21.561], [2.196, 9.659, 23.572], [5.36, 3.243, 19.786], [9.196, 6.854, 23.519], [0.371, 4.147, 16.756], [2.884, 9.558, 16.145], [0.443, 1.561, 21.57], [2.597, 2.941, 19.926], [3.433, 4.616, 17.714], [9.191, 2.973, 22.05], [3.73, 4.779, 19.692], [3.94, 1.562, 21.57], [5.696, 8.225, 22.042], [4.153, 7.004, 13.24], [3.946, 0.308, 23.152], [3.948, 9.341, 21.758], [0.354, 9.424, 17.763], [7.223, 9.944, 19.207], [0.443, 4.088, 21.76], [0.642, 2.567, 14.513], [7.617, 7.502, 15.704], [7.547, 8.401, 17.966], [2.477, 5.494, 13.051], [1.112, 6.194, 14.685], [2.556, 1.458, 14.986], [8.808, 2.997, 12.3], [7.479, 1.462, 11.729], [6.991, 8.236, 11.136], [3.892, 0.09, 11.709], [5.737, 2.259, 12.284], [8.636, 10.294, 14.734], [8.956, 4.743, 17.261], [1.922, 5.316, 16.398], [3.255, 4.304, 15.181], [1.126, 6.872, 17.597], [9.722, 5.511, 12.934], [7.05, 10.148, 12.215]]}, "structure_after_r2SCAN": {"cell_angstrom": [10.5, 10.5, 29.0], "elements": "O O O Si O Si O Si O O O Si Si O Si O Si O O Si O O O Si Si O O O Si Si O Si O Si O Si O Si O Si O O Si O Si O O O O Si O O O O O O O O O O Si O Si O Si O O O O O Si O O O O O Hf O Hf Hf Hf Hf O O O O Hf O O Hf O O Hf O O Hf O O Hf O O O Hf O O O O Hf O Hf Hf O O O Hf O Hf O Hf O Hf O O Hf O O O O O O O O O O Hf Hf O Hf O Hf O O Hf O Na Na O Na O O O Zr Zr Na O O Zr Zr O O O O", "tags": "000101100101110000010110110111000110101010011011010010101100001101010001111121112211212122222212221121112121221222111212111222212112112122122112111111111111111111", "positions_angstrom": [[5.747, 2.725, 7.767], [1.735, 3.892, 5.798], [0.318, 4.396, 7.945], [6.338, 3.018, 9.218], [6.294, 5.914, 7.627], [5.068, 3.616, 11.806], [1.897, 3.912, 9.999], [0.259, 4.372, 6.317], [9.318, 0.576, 5.536], [5.526, 6.27, 15.033], [5.131, 6.697, 5.531], [9.733, 9.505, 14.016], [0.724, 4.897, 9.428], [3.478, 3.528, 12.112], [8.843, 1.992, 6.197], [10.344, 5.91, 5.914], [7.461, 5.685, 8.729], [9.013, 8.357, 6.176], [1.593, 8.544, 7.9], [5.484, 6.332, 13.389], [6.5, 4.325, 5.576], [5.623, 9.019, 9.951], [8.761, 0.232, 19.528], [5.953, 2.95, 6.178], [1.635, 8.026, 9.434], [6.635, 7.32, 12.865], [3.918, 0.04, 8.763], [9.962, 4.738, 10.445], [9.901, 4.242, 11.997], [4.305, 8.953, 9.092], [9.634, 3.344, 5.707], [9.035, 6.769, 6.378], [1.346, 0.962, 8.569], [2.074, 3.073, 11.408], [1.839, 1.552, 11.515], [6.416, 5.857, 5.997], [0.851, 9.038, 10.432], [2.049, 9.017, 6.418], [6.96, 1.674, 9.822], [10.226, 0.905, 8.6], [9.592, 7.898, 14.124], [4.352, 7.884, 7.87], [3.193, 3.701, 6.526], [1.233, 6.459, 9.483], [9.904, 6.285, 14.327], [0.735, 9.336, 5.56], [3.127, 8.306, 10.033], [7.106, 6.498, 10.057], [9.304, 1.963, 7.766], [9.923, 9.648, 10.879], [8.743, 6.346, 7.951], [9.842, 10.011, 7.873], [0.962, 3.85, 12.381], [4.4, 3.028, 5.613], [8.884, 8.524, 10.501], [3.531, 5.275, 7.007], [5.21, 3.668, 10.19], [5.537, 4.949, 12.579], [7.236, 1.981, 5.862], [2.794, 10.474, 6.525], [9.833, 9.723, 6.273], [7.792, 6.409, 5.423], [2.138, 10.331, 14.91], [2.964, 9.504, 13.797], [3.943, 6.858, 6.633], [9.7, 0.637, 10.156], [7.516, 4.09, 9.046], [8.92, 5.715, 15.462], [2.828, 7.73, 5.82], [3.059, 2.506, 7.648], [2.815, 0.906, 7.878], [9.97, 10.013, 12.476], [5.636, 8.965, 15.424], [5.54, 3.537, 16.662], [1.739, 5.341, 19.916], [5.866, 8.234, 19.975], [0.238, 5.389, 23.149], [3.392, 7.039, 16.616], [6.104, 2.256, 18.164], [3.948, 2.51, 15.717], [1.989, 8.054, 22.044], [7.236, 5.39, 23.149], [5.417, 1.482, 14.881], [0.536, 10.14, 14.74], [7.238, 6.642, 21.566], [6.855, 0.474, 17.31], [8.987, 8.053, 22.047], [5.462, 0.54, 19.422], [7.235, 3.918, 21.761], [5.484, 2.802, 22.051], [0.236, 9.168, 21.762], [8.985, 4.242, 23.576], [7.238, 0.138, 23.155], [7.235, 1.391, 21.574], [1.563, 8.081, 19.858], [0.237, 0.137, 23.156], [5.492, 9.49, 23.577], [1.987, 4.24, 23.579], [-0.018, 9.874, 19.663], [4.005, 1.694, 17.542], [7.24, 9.171, 21.758], [5.097, 5.835, 18.947], [6.994, 6.721, 19.143], [7.909, 3.018, 17.963], [5.482, 1.434, 23.528], [2.103, -0.117, 19.165], [1.985, 6.682, 23.517], [0.224, 6.473, 19.513], [5.487, 6.685, 23.519], [3.736, 5.39, 23.147], [4.944, 5.446, 16.867], [3.733, 3.916, 21.759], [8.985, 9.489, 23.58], [8.988, 1.432, 23.528], [3.951, 8.112, 14.975], [9.279, 8.106, 19.97], [6.643, 0.101, 15.406], [1.984, 1.43, 23.53], [1.979, 8.545, 17.87], [5.484, 4.244, 23.573], [3.499, 1.228, 19.454], [8.918, 5.61, 19.037], [6.947, 5.742, 17.314], [1.985, 2.799, 22.054], [0.236, 6.641, 21.564], [3.737, 6.642, 21.564], [1.989, 9.488, 23.574], [5.145, 3.071, 19.8], [8.989, 6.683, 23.521], [0.208, 4.112, 16.914], [2.722, 9.53, 16.216], [0.237, 1.39, 21.572], [2.405, 2.809, 19.933], [3.219, 4.544, 17.752], [8.985, 2.802, 22.053], [3.542, 4.667, 19.72], [3.734, 1.391, 21.572], [5.49, 8.054, 22.045], [4.016, 7.052, 13.233], [3.739, 0.137, 23.155], [3.741, 9.17, 21.761], [0.237, 9.325, 17.783], [7.024, 9.794, 19.175], [0.237, 3.917, 21.762], [0.542, 1.773, 13.427], [7.458, 7.44, 15.74], [7.352, 8.26, 17.952], [2.544, 5.365, 13.223], [0.974, 6.116, 14.709], [2.412, 1.403, 14.974], [9.02, 2.919, 12.242], [7.572, 1.482, 11.653], [7.028, 8.235, 11.103], [2.875, -0.345, 11.607], [5.959, 2.408, 12.336], [8.464, 10.247, 14.658], [8.757, 4.633, 17.257], [1.723, 5.24, 16.461], [3.266, 4.354, 15.272], [0.952, 6.788, 17.622], [9.565, 5.525, 12.922], [7.242, 10.14, 12.065]]}, "run_times": ["melt and quench of 2 cells with the learned potential PET-MAD, 64 runs (162 atoms): 2,088 to 6,656 s each on 4 vCPUs (AMD EPYC, Intel Xeon).", "r²SCAN relaxation, 127 runs (162 atoms): 109 to 982 s each on 16 vCPUs (AMD EPYC, Intel Xeon).", "HSE06 single point, 4 runs (162 atoms): 477 to 1,001 s each on 16 vCPUs (AMD EPYC, Intel Xeon)."]}